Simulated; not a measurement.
{"formula": "PdSbSe", "space_group": "P2_13", "property": "Mössbauer parameters", "of": {"nucleus": "121Sb"}, "method": {"name": "r²SCAN", "program": "dft", "known_error": "In our tests its isomer shifts missed 16 measured ones by 0.5 mm/s on average, and its quadrupole couplings missed 83 measured ones of various elements, three of them Sb's, by 10% in the median."}, "notes": ["The parameters are for atoms at rest. Velocities are for the γ ray of 37.13 keV. The coupling is eQVzz, for the ground level's tabulated quadrupole moment Q of −543 mb (Stone, IAEA, INDC(NDS)-0833, 2021).", "The isomer shift is against InSb, from the density at the nucleus by a straight line that is fitted to the measured shifts of 16 sites. In our tests that line put InSb itself at +0.47 mm/s, and not at zero. How well it ranks similar crystals hasn't been tested.", "Spin–orbit coupling is left out, which can move the gradients at and beside Sb. In our tests it moved some heavy elements' by next to nothing, and Bi's in Bi₂Se₃ by over half."], "values": {"sites": {"Sb": {"isomer_shift_mm_per_s": -2.47, "quadrupole_coupling_mm_per_s": -10.61, "Vzz_1e21_V_per_m2": 24.2, "asymmetry": 0, "Vzz_axis": "along ⟨111⟩ (towards a neighbouring Se)"}}}, "structure": {"cell": {"a": 6.389}, "sites": [["Pd", "4a", 0.2515, 0.2515, 0.2515], ["Sb", "4a", 0.6283, 0.6283, 0.6283], ["Se", "4a", 0.8675, 0.8675, 0.8675]], "relaxed_in": "r²SCAN", "starting_structure": "a measured one from the Crystallography Open Database"}, "ground_state": {"method": "r²SCAN", "program": "dft", "energy_above_hull_meV_per_atom": 0, "magnetic_order": "none"}, "notes_on_the_results": {"notes": ["By Löwdin's projections, Sb's valence shell holds 1.77 s and 2.95 p electrons, of which the p orbital along the axis of Vzz holds 0.80 electrons, and the two across it 1.07 each on average. These counts move charge from anions to cations, so they compare only between sites with like neighbours, and to about 0.03 electron. In our tests such counts followed large changes of a gradient, but not always those of about 10%. In a few test crystals an s electron was worth about −19 mm/s of shift, and a p electron +1."]}, "run_times": {"this_property": ["r²SCAN single point with electric field gradients, 2 runs (12 atoms): 32 s (432 k-points) and 38 s (686 k-points) on 4 vCPUs (AMD EPYC).", "r²SCAN single point (12 atoms, 432 k-points): 43 s on 4 vCPUs (AMD EPYC).", "Together these used 7.5 vCPU-minutes."]}}